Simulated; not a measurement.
{"formula": "Ca3GeO", "space_group": "Pm-3m", "property": "point defect", "of": {"defect": "Ge on O's site"}, "method": {"name": "r²SCAN supercell at one k-point, searched from several starting structures in PBEsol, corrected for its size, and set against HSE06's band edges", "program": "VASP 6.6.1, with our DFT code for the band edges and the permittivity, and pydefect 0.10.1 for the correction", "known_error": "This sort of defect wasn't checked systematically, but donors' levels deeper than 0.1 eV were 0.4 eV from measured ones on average, and anion vacancies' 0.6 eV; formation energies were 0.5 eV off for Schottky and Frenkel pairs, nearly all in halides, and a like calculation of neutral oxygen vacancies was 0.8 eV off."}, "notes": ["Charges from +4 to −2 were calculated, in a supercell of 50 atoms whose images lie 10.5 Å apart. There, at one mean-value k-point, away from Γ, VASP relaxed 20 defect structures with PBEsol, and then, with r²SCAN, the best at each charge that the defect held. A relaxation stops, often at its first step in the second functional, once it is predicted to gain under 4 meV more in the first or 8 meV in the second, and that gain is counted. One that runs out of steps may have up to 50 meV left. The size correction (after Kumagai and Oba) uses a static permittivity of 31, from our DFT code's perturbation theory with r²SCAN. That functional gives this crystal a direct gap of only 0.24 eV, so the permittivity is a rough one, from a coarse k-mesh that avoids the points of high symmetry.", "The remaining notes are on the crystal's structure and ground state.", "A measured crystal that otherwise matches it is reported with a distortion to a lower symmetry, which the calculated one lacks."], "caution": "Some of these results are doubtful; see the notes after them.", "structure": {"cell": {"a": 4.705}, "sites": [["Ca", "3c", 0, 0.5, 0.5], ["Ge", "1a", 0, 0, 0], ["O", "1b", 0.5, 0.5, 0.5]], "relaxed_in": "r²SCAN", "starting_structure": "a calculated one from the Materials Project"}, "values": {"stable_charges": null, "transition_levels": null, "formation_energy_with_fermi_level_at_valence_band_top_eV": null, "formation_energy_with_fermi_level_in_mid_gap_eV": null}, "ground_state": {"method": "r²SCAN", "program": "our DFT code", "energy_above_hull_meV_per_atom": 0, "magnetic_order": "none"}, "notes_on_the_results": {"notes": ["The band edges are HSE06's, by our DFT code, 0.5 eV apart. Aligned by the mean electrostatic potential, HSE06's valence-band top lies 0.14 eV below r²SCAN's, and its conduction-band bottom 0.12 eV above r²SCAN's, whose gap is 0.23 eV with the supercell's settings. Unless it is said below, a deep level stays put while those edges move, so its depth changes by that edge's shift.", "The defect's levels aren't settled, since at a charge of −1 the whole cell rearranged. Started from the same rearrangement, the perfect supercell gains nothing that matters in PBEsol, so the rearrangement is the defect's own, and reaches too far for this cell.", "The study goes on without counting those runs of the defect, so none of the numbers below is settled. The states that are counted give no level in the gap. At a charge of 0 the hole has a wide orbital made of the band's own states, so that hole's energy is counted from the valence-band top, and moves with it from r²SCAN to HSE06.", "At a charge of 0, it has 1 Ge at 2.35 Å and 2 Ca at 2.78 Å, where O had 6 Ca at 2.35 Å, and lies 3.1 Å off the site, and one Ge atom has moved 1.0 Å away from the defect's site.", "Formation energy, not settled: 4.29 eV with the Fermi level in mid-gap (4.29 eV at the valence-band top and 4.29 eV at the conduction-band bottom), under the conditions of growth that favour the defect most, with chemical potentials, counted from the elements at 0 K, of −0.86 eV for Ge and −5.88 eV for O, in equilibrium with solid Ca₂Ge from the Materials Project and solid CaGe from the Materials Project. Under the conditions that favour it least, it costs 0.85 eV more.", "At a charge of −1 at least one starting structure didn't settle, or rearranged the whole cell, and is left out.", "These further numbers aren't settled. Another state at a charge of −1 isn't counted, since the whole cell rearranged. If it is counted, then by r²SCAN's own states, at +4, +3, +2, +1, 0, −1 and −2, the charge is −1 throughout the gap. The formation energy in mid-gap is then 3.48 eV, under the conditions of growth that favour the defect most.", "At a charge of 0 it has moved so far that it is really an interstitial beside a vacancy. Only the nearest neighbours are listed, so longer bonds may be left out.", "Another form of this crystal is 2 meV per atom lower, so this one may be unstable to a distortion that this supercell can't hold.", "The remaining notes are on the crystal's structure and ground state.", "In r²SCAN, a gap as narrow as this crystal's is often half the real one, or less."]}, "run_times": {"this_property": ["Our DFT code, r²SCAN single point (5 atoms, 5×5×5 k-mesh): 4 s on 4 vCPUs (AMD EPYC).", "Our DFT code, HSE06 single point (5 atoms, 128 k-points): 9 s on 16 vCPUs (AMD EPYC).", "Our DFT code, HSE06 single point with band energies (5 atoms, 128 k-points, bands at 2 k-points): 20 s on 16 vCPUs (AMD EPYC).", "Our DFT code, r²SCAN single point with band energies (5 atoms, 256 k-points, bands at 4 k-points): 6 s on 4 vCPUs (AMD EPYC).", "Our DFT code, r²SCAN DFPT permittivity and Born charges with their ground state (5 atoms, 5×5×5 k-mesh): 36 s on 4 vCPUs (AMD EPYC).", "Our DFT code, r²SCAN DFPT Γ-point phonons with their ground state (5 atoms, 5×5×5 k-mesh): 2.2 min on 4 vCPUs (AMD EPYC).", "pydefect, finite-size charge corrections, 23 runs: 2 to 3 s each on 4 vCPUs (AMD EPYC), summing to 52 s.", "Its runs, timed or not, include those on the perfect crystal, and any on an element, but not those behind its hull of competing phases."]}}